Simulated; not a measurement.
{"series": "The coherent twin boundary on (1 1 1) in zinc-blende GaP, by biaxial strain", "what_changes": "the biaxial strain", "about": "These values are gathered from the members' own records, and the series may have further members that aren't given here. A pair of members is compared in the methods that have both. The methods disagree on it if two put it in opposite orders, each by more than any stated margin, and it's otherwise too close to tell if one is within that margin. Signs are counted likewise. A percentage is null where the mean size is within the margin. Agreement between methods doesn't show that they're right.", "quantities": [{"quantity": "the fault's energy, in mJ/m²", "methods_and_checks": [{"for": ["−2% of biaxial strain", "+2% of biaxial strain"], "about": "r²SCAN relaxed a member in our DFT code, with plane waves and PAW, and any other functional is a single point on that structure, scaled to its own volume but for HSE06 and TASK. The strain lies in the fault's plane, and the crystal is free along the normal. Against measured intrinsic, I2 and single Shockley faults in 20 semiconductors, the median error was 10% (6 mJ/m²) in r²SCAN, 11% in HSE06, 18% in PBEsol and 29% in LDA. r²SCAN missed by a factor of 1.7 to 4.6 in ZnO, where it was low, and in GaN, InN, BeO, ZnS and ZnSe, where it was high. Other stackings' energies weren't checked. The effect of strain or of carriers hasn't been checked against measurements."}, {"for": ["none"], "about": "r²SCAN relaxed a member in our DFT code, with plane waves and PAW, and any other functional is a single point on that structure, scaled to its own volume but for HSE06 and TASK. Against measured intrinsic, I2 and single Shockley faults in 20 semiconductors, the median error was 10% (6 mJ/m²) in r²SCAN, 11% in HSE06, 18% in PBEsol and 29% in LDA. r²SCAN missed by a factor of 1.7 to 4.6 in ZnO, where it was low, and in GaN, InN, BeO, ZnS and ZnSe, where it was high. Other stackings' energies weren't checked."}], "members": [{"member": "−2% of biaxial strain", "r2SCAN": 12.4, "HSE06": 10.0, "PBEsol": 7.6, "LDA": 7.3, "r2SCAN in VASP": 13.4}, {"member": "none", "r2SCAN": 21.1, "HSE06": 17.5, "PBEsol": 16.2, "LDA": 17.0}, {"member": "+2% of biaxial strain", "r2SCAN": 29.7, "HSE06": 24.9, "PBEsol": 24.8, "LDA": 26.7}], "agreement": {"margin": 2.0, "all methods": {"on_each_member's_sign": {"agree": 3, "disagree": 0}, "on_each_pair's_order": {"agree": 3, "disagree": 0}}, "HSE06 against r2SCAN": {"on_each_member's_sign": {"agree": 3, "disagree": 0}, "on_each_pair's_order": {"agree": 3, "disagree": 0}, "mean_difference": -3.6, "mean_absolute_difference_as_percent_of_the_mean_size": 17.1, "mean_absolute_difference_in_changes_between_members_as_percent_of_their_mean_size": 13.9}, "PBEsol against r2SCAN": {"on_each_member's_sign": {"agree": 3, "disagree": 0}, "on_each_pair's_order": {"agree": 3, "disagree": 0}, "mean_difference": -4.87, "mean_absolute_difference_as_percent_of_the_mean_size": 23.1, "mean_absolute_difference_in_changes_between_members_as_percent_of_their_mean_size": 0.6}, "LDA against r2SCAN": {"on_each_member's_sign": {"agree": 3, "disagree": 0}, "on_each_pair's_order": {"agree": 3, "disagree": 0}, "mean_difference": -4.07, "mean_absolute_difference_as_percent_of_the_mean_size": 19.3, "mean_absolute_difference_in_changes_between_members_as_percent_of_their_mean_size": 12.1}}}, {"quantity": "the narrowing of the gap in the repeated cell, in eV", "methods_and_checks": [{"for": ["−2% of biaxial strain", "+2% of biaxial strain"], "about": "Repeating the fault confines an edge that it doesn't bind, which lessens a narrowing or makes it negative. A lone fault has no such part. r²SCAN relaxed a member in our DFT code, with plane waves and PAW, and any other functional is a single point on that structure, scaled to its own volume but for HSE06 and TASK. Against 12 measured falls of an exciton's energy at stacking faults, HSE06's narrowing had a median error of 23% (0.03 eV). It was within 15% for six of seven faults in 4H-SiC and 78% too large for the (4,1) fault, and 31 to 52% too small in GaN, ZnO and GaAs. Other boundaries' levels weren't checked. Cells half as long again moved five narrowings by 0.02 eV (14%) on average, and more than doubled 3C-SiC's, which is polar. The effect of strain or of carriers hasn't been checked against measurements."}, {"for": ["none"], "about": "Repeating the fault confines an edge that it doesn't bind, which lessens a narrowing or makes it negative. A lone fault has no such part. r²SCAN relaxed a member in our DFT code, with plane waves and PAW, and any other functional is a single point on that structure, scaled to its own volume but for HSE06 and TASK. Against 12 measured falls of an exciton's energy at stacking faults, HSE06's narrowing had a median error of 23% (0.03 eV). It was within 15% for six of seven faults in 4H-SiC and 78% too large for the (4,1) fault, and 31 to 52% too small in GaN, ZnO and GaAs. Other boundaries' levels weren't checked. Cells half as long again moved five narrowings by 0.02 eV (14%) on average, and more than doubled 3C-SiC's, which is polar."}], "members": [{"member": "−2% of biaxial strain", "HSE06": -0.027, "r2SCAN": -0.019, "TASK": -0.029}, {"member": "none", "HSE06": 0.003, "r2SCAN": 0.013, "TASK": 0.006}, {"member": "+2% of biaxial strain", "HSE06": 0.056, "r2SCAN": 0.05, "TASK": 0.059}], "agreement": {"margin": 0.01, "all methods": {"on_each_member's_sign": {"agree": 2, "disagree": 0, "too_close_to_tell": 1}, "on_each_pair's_order": {"agree": 3, "disagree": 0}}, "r2SCAN against HSE06": {"on_each_member's_sign": {"agree": 2, "disagree": 0, "too_close_to_tell": 1}, "on_each_pair's_order": {"agree": 3, "disagree": 0}, "mean_difference": 0.004, "mean_absolute_difference_as_percent_of_the_mean_size": 27.9, "mean_absolute_difference_in_changes_between_members_as_percent_of_their_mean_size": 19.3}, "TASK against HSE06": {"on_each_member's_sign": {"agree": 2, "disagree": 0, "too_close_to_tell": 1}, "on_each_pair's_order": {"agree": 3, "disagree": 0}, "mean_difference": 0.00133, "mean_absolute_difference_as_percent_of_the_mean_size": 9.3, "mean_absolute_difference_in_changes_between_members_as_percent_of_their_mean_size": 6.0}}}]}